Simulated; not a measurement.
{"material": "Al0.75Sc0.25N with Be on 2.08% of the cation sites and O on 2.08% of the anion sites, stress-free", "wanted": "its permittivity, stiffness and piezoelectric constants", "series": ["Wurtzites with 1 Be on cation sites and 1 O on anion sites, in a cell of 48 formula units, stress-free: the host changes", "Al0.75Sc0.25N with 1 X on cation sites and 1 O on anion sites, in a cell of 48 formula units, stress-free: the element X changes", "Al0.75Sc0.25N with n Be on cation sites and n O on anion sites, in a cell of 48 formula units, stress-free: the number n changes"], "method": "Plane-wave PAW DFT in our DFT code, at 0 K, in a neutral periodic cell of 48 formula units, Al35Sc12BeN47O, with a smooth cutoff centred at 570 eV (510 in HSE06). Structures were searched with the learned potential PET-MAD, and relaxed on the forces of r²SCAN+rVV10. The cations are in one fixed quasi-random arrangement. Vacancies and guest anions are on the lowest sites that a search of the stress-free phase found. The cell's a and c are relaxed, and it keeps its hexagonal shape. Values in r²SCAN, PBEsol, LDA and HSE06 are each relaxed again in that functional, on its own lattice. Gaps are between the last filled and the first empty level on four k-points that include Γ, after a search for lower electronic states. Optical permittivities and Born charges are by perturbation theory, on k-points that our DFT code refines. The ions' harmonic response, the stiffness and the Berry phases are by finite differences on the k-point (¼, ¼, ¼), and in HSE06 on those four points.", "definitions": "Permittivities are relative and at fixed strain, stiffnesses are at fixed field, and piezoelectric constants are the proper ones. All are those of one domain, with no part from moving walls, hopping defects or a change of phase. Axis 3 is c, from a cation to the anion that it bonds along c, and the tensors are averaged about it. d33f = e33/C33 and e31f = e31 − e33·C13/C33 are a clamped film's, kt² = e33²/(e33² + ε₀·ε33·C33), and the sound speed is the longitudinal one at open circuit. The effective polar frequency is that at which one vibration with all the Born charges' strength would give the ions' part of the permittivity. The shifts are means along axis 3, for a field or a strain along it, and linearity is tested only there. Coordinations are Hoppe's effective ones.", "known_errors": ["Mean errors of r²SCAN+rVV10 against measurements at room temperature, with marks that were set beforehand: undoped wurtzites' stiffness, 5% on 15 values (mark 10%); undoped wurtzites' piezoelectric constants, 17% on 6 values (mark 20%); undoped wurtzites' static permittivity, 8% on 5 values (mark 15%); AlScN's stiffness, 5% on 14 values (mark 10%) and 8% on 6 changes with doping (mark 50%); AlScN's piezoelectric constants e, 10% on 11 values (mark 20%) and 22% on 2 changes with doping (mark 50%); AlScN's piezoelectric constants d, 13% on 7 values (mark 30%); d33 in wurtzite alloys other than AlScN, 57% on 4 values (mark 30%), which misses; their gain in d33, 37% on 6 changes with doping (mark 50%); AlN alloys' coupling, 36% on 7 values (mark 30%) and 65% on 2 changes with doping (mark 50%), which misses; AlN alloys' sound speed, 6% on 5 values (mark 7%) and 20% on 3 changes with doping (mark 50%); AlN alloys' static permittivity, 19% on 8 values (mark 20%); wurtzites' optical permittivity, 12% on 11 values (mark 10%) and 37% on 5 changes with doping (mark 50%), which misses.", "For AlN and its alloys alone, the sizes were off by these amounts: static permittivity −35 to +15% (9 values); constants e −13 to +24% (14 values); constants d −22 to +28% (9 values); coupling −4 to +94% (7 values); stiffness −16 to +14% (19 values); optical permittivity −6 to −3% (3 values).", "Most alloys' measured values are films' or resonators', and laboratories differ by up to about half, so that error may not all be the method's. Strained films, GaN's piezoelectric constants and hosts other than AlN, GaN and ZnO weren't checked against measurements.", "Against denser k-meshes, in three alloys, the semilocal permittivities, stiffnesses and e33 moved by 0.2% at most, and the shears' e by under 2%.", "In 8 polar cells VASP, along our DFT code's patterns of shifts, differed on average by 12.6% in the ions' part of ε33, 1.2% in e33 and 0.3% in C33.", "In 12 nitride alloys, the standard deviation between two or three quasi-random arrangements was 0 to 8% in e33, 1 to 12% in d33f and 0 to 5% in ε33."], "phases": {"wurtzite": {"static_permittivity_33": {"r²SCAN+rVV10": 11.99, "r²SCAN": 12.0, "PBEsol": 12.84, "LDA": 12.62, "HSE06": 11.89}, "static_permittivity_11": {"r²SCAN+rVV10": 8.99, "r²SCAN": 9.02, "PBEsol": 9.53, "LDA": 9.35, "HSE06": 8.83}, "optical_permittivity_33": {"r²SCAN+rVV10": 4.98, "r²SCAN": 4.96, "PBEsol": 5.44, "LDA": 5.38, "HSE06": 4.77}, "optical_permittivity_11": {"r²SCAN+rVV10": 4.75, "r²SCAN": 4.73, "PBEsol": 5.15, "LDA": 5.1, "HSE06": 4.55}, "e33_C_per_m2": {"r²SCAN+rVV10": 2.27, "r²SCAN": 2.19, "PBEsol": 2.39, "LDA": 2.52, "HSE06": 2.29}, "e31_C_per_m2": {"r²SCAN+rVV10": -0.7, "r²SCAN": -0.67, "PBEsol": -0.72, "LDA": -0.76, "HSE06": -0.69}, "e15_C_per_m2": {"r²SCAN+rVV10": -0.25, "r²SCAN": -0.24, "PBEsol": -0.26, "LDA": -0.27, "HSE06": -0.25}, "d33_pm_per_V": {"r²SCAN+rVV10": 15.2, "r²SCAN": 14.3, "PBEsol": 18.9, "LDA": 20.0, "HSE06": 15.5}, "d31_pm_per_V": {"r²SCAN+rVV10": -5.6, "r²SCAN": -5.3, "PBEsol": -6.9, "LDA": -7.3, "HSE06": -5.7}, "d15_pm_per_V": {"r²SCAN+rVV10": -2.4, "r²SCAN": -2.3, "PBEsol": -2.7, "LDA": -2.7, "HSE06": -2.3}, "d33f_pm_per_V": {"r²SCAN+rVV10": 9.33, "r²SCAN": 8.91, "PBEsol": 10.92, "LDA": 11.26, "HSE06": 9.47}, "e31f_C_per_m2": {"r²SCAN+rVV10": -1.89, "r²SCAN": -1.79, "PBEsol": -2.1, "LDA": -2.27, "HSE06": -1.91}, "thickness_coupling_kt2_percent": {"r²SCAN+rVV10": 16.6, "r²SCAN": 15.5, "PBEsol": 18.7, "LDA": 20.3, "HSE06": 17.1}, "C33_GPa": {"r²SCAN+rVV10": 243, "r²SCAN": 246, "PBEsol": 219, "LDA": 224, "HSE06": 241}, "C11_GPa": {"r²SCAN+rVV10": 325, "r²SCAN": 324, "PBEsol": 305, "LDA": 320, "HSE06": 327}, "C12_GPa": {"r²SCAN+rVV10": 146, "r²SCAN": 143, "PBEsol": 142, "LDA": 152, "HSE06": 145}, "C13_GPa": {"r²SCAN+rVV10": 128, "r²SCAN": 125, "PBEsol": 126, "LDA": 134, "HSE06": 128}, "C44_GPa": {"r²SCAN+rVV10": 106, "r²SCAN": 106, "PBEsol": 98, "LDA": 102, "HSE06": 107}, "sound_speed_along_c_km_per_s": {"r²SCAN+rVV10": 9.34, "r²SCAN": 9.34, "PBEsol": 8.98, "LDA": 9.06, "HSE06": 9.32}, "gap_eV": {"r²SCAN+rVV10": 3.92, "r²SCAN": 3.95, "PBEsol": 3.42, "LDA": 3.38, "HSE06": 4.82}, "lattice_constants_A": {"r²SCAN+rVV10": [3.22, 4.983], "r²SCAN": [3.223, 4.996], "PBEsol": [3.227, 4.975], "LDA": [3.203, 4.926], "HSE06": [3.222, 4.981]}, "what_explains_them_in_r²SCAN+rVV10": {"c_over_a": 1.547, "mean_u": 0.3906, "least_and_most_buckling_of_a_column_A": [0.33, 0.72], "volume_per_cation_site_A3": 22.38, "density_g_per_cm3": 3.35, "by_element": {"Al": {"coordination": 4.0, "bond_A": 1.899, "bader_charge_e": 2.5, "born_charge_11_33_e": [2.61, 2.73], "shift_against_N_pm_per_MV_per_cm": 0.25, "shift_against_N_pm_per_percent_of_strain": 0.98}, "Sc": {"coordination": 4.0, "bond_A": 2.071, "bader_charge_e": 1.89, "born_charge_11_33_e": [2.97, 3.27], "shift_against_N_pm_per_MV_per_cm": 0.43, "shift_against_N_pm_per_percent_of_strain": 2.32}, "Be": {"coordination": 3.0, "bond_A": 1.703, "bader_charge_e": 1.73, "born_charge_11_33_e": [1.75, 1.92], "shift_against_N_pm_per_MV_per_cm": 0.26, "shift_against_N_pm_per_percent_of_strain": 1.12}, "N": {"coordination": 3.8, "bond_A": 1.923, "bader_charge_e": -2.34, "born_charge_11_33_e": [-2.69, -2.86]}, "O": {"coordination": 2.7, "bond_A": 1.853, "bader_charge_e": -1.66, "born_charge_11_33_e": [-2.24, -2.45], "shift_against_N_pm_per_MV_per_cm": 0.01, "shift_against_N_pm_per_percent_of_strain": -0.71}}, "largest_shear_stress_that_the_held_shape_leaves_GPa": 0.8, "vacancies'_and_guest_anions'_sites": [{"what": "O", "bonded_sites": ["Al", "Al", "Be", "Sc"], "nearest_dopant_A": 1.9}], "effective_polar_frequency_11_33_per_cm": [627, 517], "ions'_part_of_the_permittivity_33": {"linear": 7.02, "between fields of ±1 MV/cm": 7.0}, "with_the_ions_clamped": {"e33_C_per_m2": -0.5, "C33_GPa": 386}, "ions'_part_of_e33_C_per_m2": {"linear": 2.77, "between strains of ±0.5%": 2.77}}}}, "changes": {"from": "AlN with Sc on 25% of the cation sites, stress-free", "the wurtzite phase's static permittivity along c": {"r²SCAN+rVV10": 0.02, "r²SCAN": 0.02, "PBEsol": 0.04, "LDA": 0.04, "HSE06": 0.03, "methods_agree_on_the_sign": "too close to tell"}, "the wurtzite phase's e33, in C/m²": {"r²SCAN+rVV10": 0.02, "r²SCAN": 0.02, "PBEsol": 0.03, "LDA": 0.03, "HSE06": 0.02, "methods_agree_on_the_sign": "yes"}, "the wurtzite phase's d33 with its plane clamped, in pm/V": {"r²SCAN+rVV10": 0.27, "r²SCAN": 0.25, "PBEsol": 0.37, "LDA": 0.42, "HSE06": 0.27, "methods_agree_on_the_sign": "yes"}, "the wurtzite phase's thickness coupling kt², in %": {"r²SCAN+rVV10": 0.5, "r²SCAN": 0.5, "PBEsol": 0.7, "LDA": 0.8, "HSE06": 0.5, "methods_agree_on_the_sign": "yes"}, "the wurtzite phase's C33, in GPa": {"r²SCAN+rVV10": -5, "r²SCAN": -5, "PBEsol": -5, "LDA": -6, "HSE06": -5, "methods_agree_on_the_sign": "yes"}}, "r²SCAN+rVV10_structure_of_the_wurtzite_phase": {"cell_A": [[9.661, 0.0, 0.0], [0.0, 11.155, 0.0], [0.0, 0.0, 9.967]], "fractional_positions": {"Al": "0.9987 0.0030 0.0007; 0.1616 0.2496 0.0005; 0.9987 0.1625 0.2512; 0.1658 0.4065 0.2462; 0.9931 0.0017 0.5033; 0.1523 0.2537 0.4996; 0.9943 0.1682 0.7514; 0.1575 0.4155 0.7505; 0.0013 0.4945 0.9927; 0.1562 0.9193 0.2579; 0.9942 0.5025 0.5001; 0.1543 0.7522 0.5029; 0.9906 0.6638 0.7488; 0.1579 0.9179 0.7480; 0.3307 0.1708 0.2614; 0.5046 0.4090 0.2572; 0.5092 0.2479 0.4989; 0.3333 0.4953 0.0059; 0.5024 0.7470 0.9994; 0.5076 0.9193 0.2583; 0.5102 0.7502 0.5058; 0.5049 0.9120 0.7466; 0.8365 0.2473 0.9998; 0.6699 0.1605 0.2574; 0.6746 0.9974 0.5053; 0.8341 0.2498 0.5029; 0.6758 0.1640 0.7469; 0.8377 0.4160 0.7514; 0.6673 0.5010 0.9973; 0.8400 0.7468 0.0047; 0.8376 0.9188 0.2540; 0.6766 0.5021 0.5050; 0.8342 0.7502 0.5014; 0.6773 0.6702 0.7549; 0.8402 0.9137 0.7496", "Sc": "0.1519 0.7491 0.9990; 0.3308 0.9982 0.0046; 0.5032 0.2527 0.0003; 0.3326 0.9943 0.4844; 0.3273 0.1646 0.7341; 0.5047 0.4182 0.7382; 0.3280 0.6719 0.2448; 0.3265 0.4962 0.4844; 0.3307 0.6690 0.7426; 0.6737 0.9940 0.9921; 0.8385 0.4133 0.2425; 0.6723 0.6697 0.2429", "Be": "0.9987 0.7085 0.2718", "N": "0.9991 0.0028 0.1925; 0.1641 0.2440 0.1934; 0.9952 0.1643 0.4419; 0.1421 0.4114 0.4318; 0.9970 0.0053 0.6930; 0.1454 0.2569 0.6883; 0.9988 0.1676 0.9431; 0.1666 0.4146 0.9435; 0.1482 0.7589 0.2056; 0.9957 0.6660 0.4392; 0.1452 0.9130 0.4458; 0.9981 0.5007 0.6927; 0.1458 0.7551 0.6969; 0.9834 0.6517 0.9371; 0.1544 0.9243 0.9371; 0.3321 0.0015 0.2258; 0.5020 0.2433 0.2119; 0.3289 0.1839 0.4550; 0.5184 0.4128 0.4507; 0.3325 0.9815 0.6955; 0.5155 0.2401 0.6889; 0.3226 0.1729 0.9430; 0.5003 0.4290 0.9451; 0.3337 0.4825 0.2041; 0.5003 0.7657 0.1873; 0.3323 0.6833 0.4603; 0.5204 0.9100 0.4466; 0.3166 0.4920 0.6889; 0.5182 0.7503 0.6947; 0.3381 0.6595 0.9612; 0.4990 0.9038 0.9346; 0.6699 0.9990 0.2023; 0.8328 0.2354 0.1907; 0.6723 0.1621 0.4481; 0.8338 0.4151 0.4501; 0.6731 0.9974 0.6994; 0.8342 0.2517 0.6934; 0.6801 0.1704 0.9349; 0.8344 0.4133 0.9485; 0.6567 0.4913 0.1864; 0.8529 0.7578 0.1947; 0.6704 0.6646 0.4506; 0.8348 0.9156 0.4460; 0.6857 0.5092 0.6958; 0.8351 0.7522 0.6921; 0.6717 0.6676 0.9516; 0.8514 0.9059 0.9392", "O": "0.0190 0.4842 0.1739"}}, "run_times": ["one phase's search with PET-MAD, and its r²SCAN+rVV10 relaxations in our DFT code, 2 runs (96 atoms): 239 to 771 s each on 8 vCPUs (AMD EPYC, Intel Xeon).", "r²SCAN+rVV10 relaxations and responses to fields and strains, for 1 phase, in our DFT code (96 atoms): 643 s on 16 vCPUs (AMD EPYC).", "the phases relaxed again in r²SCAN, in our DFT code, with steps from PET-MAD (96 atoms): 88 s on 8 vCPUs (Intel Xeon).", "r²SCAN relaxations and responses to fields and strains, for 1 phase, in our DFT code (96 atoms): 859 s on 16 vCPUs (Intel Xeon).", "the phases relaxed again in PBEsol, in our DFT code, with steps from PET-MAD (96 atoms): 77 s on 8 vCPUs (Intel Xeon).", "PBEsol relaxations and responses to fields and strains, for 1 phase, in our DFT code (96 atoms): 331 s on 16 vCPUs (AMD EPYC).", "the phases relaxed again in LDA, in our DFT code, with steps from PET-MAD (96 atoms): 30 s on 8 vCPUs (AMD EPYC).", "LDA relaxations and responses to fields and strains, for 1 phase, in our DFT code (96 atoms): 559 s on 16 vCPUs (Intel Xeon).", "HSE06 relaxations and responses to fields and strains, for 1 phase, in our DFT code (96 atoms): 6,410 s on 16 vCPUs (Intel Xeon)."]}